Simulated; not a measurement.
{"formula": "RbSrCl3", "space_group": "Pm-3m", "property": "refractive index and optical absorption", "method": {"name": "r²SCAN+rVV10 by independent particles, moved to HSE06's gap, without excitons, local fields, phonons or spin–orbit coupling", "program": "dft", "known_error": "In our tests on 54 crystals with direct gaps over 1.2 eV, it missed the refractive index measured below the gap by 3% on average, while Abbe numbers were about a quarter too high, and absorption near the edge was often only half the measured."}, "notes": ["The onsets rest on HSE06's gap, which is too narrow in such halides, and leave out excitons, which lower a real edge and so take back part of that error. In our tests on five, that gap lay from 1.5 eV under the measured edge of absorption to 0.3 above it.", "The remaining notes are on the crystal's structure and ground state.", "The gap of a halide in r²SCAN+rVV10 is typically 25 to 35% too narrow, by our tests."], "caution": "The crystal's structure or ground state is in some doubt; see the notes after the results.", "values": {"refractive_index_at_long_wavelengths": 1.57, "electronic_permittivity": 2.47, "refractive_index_at_589_nm": 1.59, "abbe_number": 46, "onset_of_direct_absorption_at_1_per_μm_eV": 6.24, "onset_above_band_gap_eV": 0.24, "onset_of_direct_absorption_at_10_per_μm_eV": 7.23, "direct_absorption_at_589_nm_per_μm": 0, "efficiency_of_an_ideal_solar_cell_0.5_μm_thick_by_direct_absorption_percent": 0.0}, "structure": {"cell": {"a": 5.606}, "sites": [["Rb", "1a", 0, 0, 0], ["Sr", "1b", 0.5, 0.5, 0.5], ["Cl", "3c", 0, 0.5, 0.5]], "relaxed_in": "r²SCAN+rVV10", "starting_structure": "a calculated one from the Materials Cloud three-dimensional crystals database, as copied in the data set Massive Atomic Diversity"}, "ground_state": {"method": "r²SCAN+rVV10", "program": "dft", "energy_above_hull_meV_per_atom": 96, "magnetic_order": "none"}, "notes_on_the_results": {"notes": ["Every transition is moved up by 0.71 eV, which makes the least direct gap 6.22 eV, as in HSE06. The band gap in HSE06 is 6.00 eV, and without phonons nothing is absorbed between the two.", "The transition across r²SCAN+rVV10's least direct gap, at Γ, is allowed: its Kane energy 2|p|²/m is 5.03 eV, as a mean over polarisations. That is summed over the 3 transitions within about 0.03 eV of the lowest.", "Up to 13 eV, the mean ε₂, smoothed by 0.1 eV, has peaks of 4.7 at 8.7 eV, 2.4 at 10.1 eV and 3.7 at 10.8 eV.", "The remaining notes are on the crystal's structure and ground state.", "Another structure of this formula, one built by analogy with a form of RbSrI₃, in space group Cmcm, lies 67 meV per atom below the crystal."]}, "run_times": {"this_property": ["HSE06 single point (5 atoms, 32 k-points): 4 s on 16 vCPUs (AMD EPYC).", "r²SCAN+rVV10 single point with independent-particle optics (5 atoms, 5×5×5 k-mesh, 59 bands, k·p interpolation between the k-points): 17 s on 4 vCPUs (AMD EPYC).", "r²SCAN+rVV10 single point with independent-particle optics (5 atoms, 5×5×5 k-mesh, 1 k-point for the optics, 24 empty bands): 7 s on 4 vCPUs (AMD EPYC).", "Together these used 2.7 vCPU-minutes."]}}